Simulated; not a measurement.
{"formula": "NaTaO2", "space_group": "P6_3/mmc", "property": "refractive index and optical absorption", "method": {"name": "r²SCAN by independent particles, moved to HSE06's gap, without excitons, local fields, phonons or spin–orbit coupling", "program": "dft", "known_error": "In our tests on 54 crystals with direct gaps over 1.2 eV, it missed the refractive index measured below the gap by 3% on average, while Abbe numbers were about a quarter too high, and absorption near the edge was often only half the measured."}, "notes": ["The onsets share the error of HSE06's gap. In our tests on 25 oxides of early transition metals to which it gave 2 to 4 eV, HSE06 missed the measured gap, mostly an edge of absorption, by 0.4 eV on average, and was usually too wide.", "The remaining notes are on the crystal's structure and ground state.", "The gap in r²SCAN is typically 20 to 30% too narrow, by our tests."], "values": {"refractive_index_at_long_wavelengths": 2.59, "electronic_permittivity": 6.7, "refractive_index_at_589_nm": 2.86, "refractive_index_at_589_nm_by_polarisation": {"across c": 3.19, "along c": 2.06}, "birefringence_at_long_wavelengths": 0.823, "birefringence_at_589_nm": 1.129, "abbe_number": null, "onset_of_direct_absorption_at_1_per_μm_eV": 2.59, "onset_above_band_gap_eV": 0.24, "onset_of_direct_absorption_at_10_per_μm_eV": 2.85, "direct_absorption_at_589_nm_per_μm": 0, "efficiency_of_an_ideal_solar_cell_0.5_μm_thick_by_direct_absorption_percent": 9.9}, "structure": {"cell": {"a": 2.941, "c": 11.56}, "sites": [["Na", "2a", 0, 0, 0], ["Ta", "2c", "1/3", "2/3", 0.25], ["O", "4f", "1/3", "2/3", 0.6364]], "relaxed_in": "r²SCAN", "starting_structure": "a calculated one from the Alexandria database"}, "ground_state": {"method": "r²SCAN", "program": "dft", "energy_above_hull_meV_per_atom": 17, "magnetic_order": "none"}, "notes_on_the_results": {"notes": ["Every transition is moved up by 0.46 eV, which makes the least direct gap 2.38 eV, as in HSE06. The band gap in HSE06 is 2.35 eV, and without phonons nothing is absorbed between the two.", "The transition across r²SCAN's least direct gap, at Γ, is forbidden or nearly so: its Kane energy 2|p|²/m is under 0.01 eV. The first transition at that point whose mean Kane energy is 1 eV or more lies 0.21 eV higher.", "Some polarisation reaches 1 per μm at 2.58 eV, and at 2.82 eV all of them do, a spread of 0.24 eV. By axis, it is first reached at 2.58 eV across c and 2.82 eV along c.", "Up to 9 eV, the mean ε₂, smoothed by 0.1 eV, has peaks of 5.3 at 3.0 eV, 11 at 4.6 eV and 3.8 at 6.7 eV.", "The mean index rises by 0.4040 from 656 to 486 nm, for an Abbe number of 4.6, which doesn't count, since the crystal absorbs at or near those wavelengths.", "Sunlight (AM1.5G) offers 8.2 mA/cm² above the band gap of 2.35 eV, of which a film 500 nm thick on a mirror, with no reflection at its front, absorbs 5.3. With only the radiative loss of a perfect absorber with that gap, a film's efficiency would be 9.9%.", "Spin–orbit coupling, which is left out, narrows the band gap by 0.06 eV, but hardly changes the least direct one."]}, "run_times": {"this_property": ["HSE06 single point with band energies (8 atoms, 128 k-points, bands at 1 k-point): 14 s on 16 vCPUs (Intel Xeon).", "r²SCAN single point with independent-particle optics (8 atoms, 300 k-points, 66 bands, k·p interpolation between the k-points): 29 s on 4 vCPUs (Intel Xeon).", "r²SCAN single point with independent-particle optics (8 atoms, 300 k-points, 1 k-point for the optics, 22 empty bands): 8 s on 4 vCPUs (Intel Xeon).", "Together these used 6.2 vCPU-minutes."]}}